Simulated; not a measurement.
{"formula": "NiP2", "space_group": "C2/c", "property": "relaxed structure and ground state", "method": {"name": "AM05", "program": "VASP 6.6.1", "in_general": "The crystal is relaxed with density functional theory in VASP, a plane-wave PAW code, using AM05, a GGA functional, with spin. DFT starts from a learned potential's guess (PET-MAD or PET-OMat) where that lies near the starting structure, and from the starting structure too where the guess goes far. A few collinear magnetic orders are tried wherever a moment survives, and the relaxation keeps the starting symmetry unless such an order lowers it. All this is at 0 K, for perfectly ordered crystals, without zero-point energy, spin–orbit coupling, a Hubbard U or long-range dispersion forces. VASP gives the energies, forces and stresses, and our own optimiser moves the atoms and the cell, with the stress corrected for the finite cutoff."}, "values": {"volume_Å3_per_atom": 14.15, "density_g_per_cm3": 4.72, "formation_energy_eV_per_atom": -0.429, "band_gap_eV": 0.22, "least_direct_gap_eV": 0.25, "magnetic_order": "none"}, "structure": {"cell": {"a": 6.324, "b": 5.556, "c": 5.566, "beta": 119.72}, "sites": [["Ni", "4c", 0.25, 0.25, 0], ["P", "8f", 0.2003, 0.1134, 0.3348]], "relaxed_in": "AM05", "starting_structure": "a measured one from the Crystallography Open Database", "before_relaxation": {"space_group": "C2/c", "cell": {"a": 6.352, "b": 5.604, "c": 5.621, "beta": 119.62}, "sites": [["Ni", "4c", 0.25, 0.25, 0], ["P", "8f", 0.1995, 0.1153, 0.3361]]}}, "measured": ["Measured at an unlisted temperature: a = 6.352 Å, b = 5.604 Å, c = 5.621 Å and β = 119.62° (Kristallografiya 45, 974, 2000; COD 1526196). The relaxed volume is 2.4% smaller. In the measured cell, the relaxed fractional coordinates put every atom within 0.02 Å of its measured place."], "notes_on_the_results": {"notes": ["Relaxed NiP₂: space group C2/c, 6 atoms in the primitive cell, 14.15 Å³ per atom, 4.72 g/cm³", "Neighbours: Ni has 4 P (2 at 2.17 and 2 at 2.18 Å) [NiP₄ square]. P has 2 Ni at 2.17 and 2.18 Å and 2 P at 2.22 Å. The shortest Ni–Ni distance is 3.00 Å.", "Formation energy: −0.429 eV per atom, from ferromagnetic fcc Ni (space group Fm-3m) and black P (space group Cmce; measured enthalpies start from red P or else from white P, which lies higher).", "Magnetism: no moments survive from a start with parallel spins.", "Band gap (AM05): 0.22 eV, indirect, from a point near k = (0.44, 0.21, −0.41) to a point near k = (0.5, 0, −0.6). The least direct gap is 0.25 eV, at a point near k = (0.43, 0, −0.43). Here k is in the reciprocal axes of the conventional cell."]}, "run_times": {"this_calculation": ["VASP, AM05 single point, 3 runs (6 atoms): from 31 s (256 k-points) to 36 s (243 k-points) on 16 vCPUs, summing to 1.7 min.", "The learned potential PET-OMat, finite-difference Hessian to precondition DFT's relaxation (6 atoms): 5 s on 4 vCPUs (AMD EPYC).", "VASP, AM05 relaxation (6 atoms, 120 k-points, 4 steps): 95 s on 16 vCPUs (AMD EPYC).", "VASP, AM05 single point with band energies (6 atoms, 240 k-points, bands at 719 k-points): 2.0 min on 16 vCPUs (AMD EPYC).", "Together these used 85 vCPU-minutes."]}}